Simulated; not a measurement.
{"formula": "Cs2Rb2RhO4", "space_group": "C2/m", "property": "Bader charges", "method": {"name": "r²SCAN, with Bader's analysis of the density", "program": "our DFT code", "known_error": "In our tests on over 100 crystals, our DFT code's and VASP's mean charges of an element differed by 0.01 e in the median, and by about 0.3 e at most, in perchlorates, where our DFT code's match a calculation with all the electrons."}, "notes": ["A Bader charge is not an oxidation state: in a salt it's usually smaller, and in an alloy it also counts how the atoms share the space.", "Our own script averages the atoms' charges, and gives any maximum of the density on a bond between two like atoms of a non-metal or metalloid to those atoms.", "The remaining notes are on the crystal's structure and ground state.", "r²SCAN can choose the wrong magnetic order, or give one to a crystal that really has none."], "caution": "The crystal's structure or ground state is in some doubt; see the notes after the results.", "structure": {"cell": {"a": 9.718, "b": 6.6, "c": 6.653, "beta": 104.42}, "sites": [["Cs", "4i", 0.1915, 0, 0.5905], ["Rb", "4i", 0.374, 0, 0.1306], ["Rh", "2a", 0, 0, 0], ["O", "8j", 0.0992, 0.2049, 0.1842]], "relaxed_in": "r²SCAN", "starting_structure": "a calculated one, made by putting other elements into a structure from the Materials Project or the Crystallography Open Database and relaxing it with the learned potential PET-OMat"}, "values": {"mean_charges_e": {"Cs": 0.81, "Rb": 0.83, "Rh": 1.26, "O": -1.13}, "mean_basin_volumes_Å3": {"Cs": 34.0, "Rb": 25.5, "Rh": 17.2, "O": 16.7}}, "ground_state": {"method": "r²SCAN", "program": "our DFT code", "energy_above_hull_meV_per_atom": 3, "magnetic_order": "antiferromagnetic"}, "notes_on_the_results": {"notes": ["The remaining notes are on the crystal's structure and ground state.", "Without a U, the gap in r²SCAN of a compound with moments on an open d shell can be several times too narrow.", "The ground state leaves out spin–orbit coupling, which is strong on Rh, and can change or remove the moments, and with them the order and any gap."]}, "run_times": {"this_property": ["Our DFT code, r²SCAN single point with Bader charges (18 atoms, 96 k-points, spin-polarised): 43 s on 16 vCPUs (Intel Xeon)."]}}